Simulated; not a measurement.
{"formula": "CeFeCl6", "space_group": "C2/m", "property": "magnetic ground state among collinear orders", "method": {"name": "r²SCAN+U+rVV10 (U = 2.5 eV on Fe)", "program": "dft", "known_error": "On oxides and halides with a U in our tests, it told rightly whether a magnet has a net moment or is an antiferromagnet in 158 of 184, missed measured ordered moments by 0.3 μB on average, and gave an order to 10 of 11 that really have none."}, "notes": ["The moments are spins alone, and a site's is that within a sphere whose radius is about 0.4 of its atom's shortest bond.", "A label such as Cl2 counts that element's sites, in the structure's order.", "In our tests on five chlorides and bromides, the gap in r²SCAN with a U was up to 1.5 eV too narrow."], "caution": "Some of these results are doubtful; see the notes after them.", "values": {"magnetic_order": "antiferromagnetic", "kind_of_order_is_decided_in_this_method": true, "net_moment_μB_per_formula_unit": 0.0, "site_moments_μB": {"Ce": [0.09, -0.09], "Fe": [3.64, -3.64], "Cl2": [0.03, -0.03]}, "list_of_orders": [{"order": "the ground state's order (spins opposed in all of the Fe–Fe pairs at 6.30 Å and half at 6.32 Å)", "energy_meV_per_magnetic_atom": -1.1}, {"order": "spins opposed in none of the Fe–Fe pairs at 6.30 Å and all at 6.32 Å", "energy_meV_per_magnetic_atom": -0.3}, {"order": "parallel spins", "energy_meV_per_magnetic_atom": 0}, {"order": "spins opposed in half of the Fe–Fe pairs at 6.30 Å and none at 6.32 Å", "energy_meV_per_magnetic_atom": 1.7}]}, "structure": {"cell": {"a": 6.3, "b": 10.965, "c": 6.291, "beta": 107.92}, "sites": [["Ce", "2a", 0, 0, 0], ["Fe", "2d", 0, 0.5, 0.5], ["Cl", "4i", 0.255, 0, 0.7381], ["Cl", "8j", 0.233, 0.3391, 0.7393]], "relaxed_in": "r²SCAN+U+rVV10 (U = 2.5 eV on Fe)", "starting_structure": "a calculated one from the Alexandria database"}, "ground_state": {"method": "r²SCAN+U+rVV10", "program": "dft", "energy_above_hull_meV_per_atom": 75}, "notes_on_the_results": {"notes": ["By their coarse meshes of k-points, the list's energies can be several meV off.", "Spins are opposed in all of the Fe–Fe pairs at 6.30 Å and in half at 6.32 Å. The spins form alternating (1 1 −1) layers, 4.6 Å apart. With its spins parallel, the net moment is 4.00 μB per formula unit, which counts the spin outside the spheres too.", "This is the lowest state found from 11 collinear starts. The list's distances and energies, per Fe, are from rougher runs with fewer k-points, on the structure relaxed from parallel spins. With the full k-points, and relaxed only where that promised a gain, this state lies 1.1 meV per Fe below parallel spins. Relaxing this order promised next to no gain, so its structure is the one to which the parallel start relaxed. The list leaves out further states, from +1.8 up.", "The electrons with a U may settle in several states, and this is the lowest that a search found in this cell."]}}